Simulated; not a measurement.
{"formula": "BaFeN2", "space_group": "Cmce", "property": "magnetic ground state among collinear orders", "method": {"name": "r²SCAN", "program": "dft", "known_error": "On insulators without a U in our tests, it told rightly whether a magnet has a net moment or is an antiferromagnet in 124 of 135, missed measured ordered moments by 0.4 μB on average, and gave an order to 9 of 22 that really have none. Its competing phases and elements may have used one too. Put on one zero, their energies agreed within 0.13 meV per atom in nine of ten, but about one magnetic run in fifty ended in another state."}, "notes": ["The moments are spins alone, and a site's is that within a sphere whose radius is about 0.4 of its atom's shortest bond.", "A label such as N2 counts that element's sites, in the structure's order."], "caution": "Some of these results are doubtful; see the notes after them.", "values": {"magnetic_order": "antiferromagnetic", "kind_of_order_is_decided_in_this_method": true, "net_moment_μB_per_formula_unit": 0.0, "site_moments_μB": {"Fe": [2.51, -2.51, 0.82, -0.82], "N2": [0.05, -0.05, 0.02, -0.02]}, "list_of_orders": [{"order": "spins opposed in all of the Fe–Fe pairs at 2.38 Å, all at 3.39 Å and all at 5.75 Å", "energy_meV_per_magnetic_atom": -123}, {"order": "spins opposed in all of the Fe–Fe pairs at 2.38 Å, all at 3.39 Å and none at 5.75 Å", "energy_meV_per_magnetic_atom": -122}, {"order": "spins opposed in none of the Fe–Fe pairs at 2.38 Å, all at 3.39 Å and all at 5.75 Å", "energy_meV_per_magnetic_atom": -95}, {"order": "the ground state's order (spins opposed in none of the Fe–Fe pairs at 2.38 Å, all at 3.39 Å and none at 5.75 Å)", "energy_meV_per_magnetic_atom": -94}, {"order": "parallel spins", "energy_meV_per_magnetic_atom": 0}]}, "structure": {"cell": {"a": 5.784, "b": 11.34, "c": 7.709}, "sites": [["Ba", "8f", 0, 0.1609, 0.0619], ["Fe", "8f", 0, 0.0508, 0.6353], ["N", "8e", 0.25, 0.4002, 0.25], ["N", "8f", 0, 0.1092, 0.4111]], "relaxed_in": "r²SCAN", "starting_structure": "a calculated one, made by putting other elements into a structure from the Materials Project or the Crystallography Open Database and relaxing it with the learned potential PET-OMat"}, "ground_state": {"method": "r²SCAN", "program": "dft", "energy_above_hull_meV_per_atom": 0}, "notes_on_the_results": {"notes": ["By their coarse meshes of k-points, the list's energies can be several meV off.", "With no atom moved, an order that alternates from cell to cell lies 1.7 meV per Fe lower than the order that the search found.", "Learned potentials relaxed some other structures of this formula and put them higher, and DFT didn't calculate them, so one may still be lower.", "Spins are parallel out to 2.38 Å, and opposed in all of the Fe–Fe pairs at 3.39 Å. The spins form alternating (110) layers, 2.6 Å apart. The pairs that N bridges at over 140° are Fe–N–Fe at 3.39 Å (144°), all opposed.", "This is the lowest state found from 25 collinear starts. The list's distances and energies, per Fe, are from rougher runs with fewer k-points, on one structure close to the final one. With the two compared states relaxed and with the full k-points, this state lies 163 meV per Fe below parallel spins. The order that is lowest in the list ends 25 meV per Fe above this one. The list leaves out further states, from −3.6 up.", "In its magnetic order, a distortion shifts atoms by up to 0.06 Å, which is averaged out in the structure that is given. Before that averaging, half of Fe has 4 N (2 at 1.72 and 2 at 1.82 Å) and half has 4 N (2 at 1.84 and 2 at 1.88 Å).", "Without a U, the gap in r²SCAN of a compound with moments on an open d shell can be several times too narrow."]}}